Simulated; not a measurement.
{"formula": "Zr2TiNi2Pd2As4", "space_group": "Pm", "property": "relaxed structure and formation energy", "method": {"name": "r²SCAN", "program": "dft", "known_error": "On compounds other than oxides and halides in our tests, it missed measured formation enthalpies by 0.06 eV per atom and volumes by 1.6% on average. Its competing phases and elements may have used any of our builds. Put on one zero, their energies agreed within 0.13 meV per atom in nine of ten, but about one magnetic run in fifty ended in another state."}, "notes": ["A learned potential took the relaxation's first steps, and DFT finished it. No distortion of lower symmetry was looked for, except any that an order of spins or orbitals brings, so the crystal may be unstable against one.", "The hull is built from a list of measured and predicted phases of these elements, in the same method. Most of those were relaxed by a learned potential and then loosely by DFT, which in a few left the potential's cell as it was.", "In our tests the cohesive energies of 22 transition metals missed by 0.4 eV per atom on average, and a compound carries its elements' errors in proportion.", "The states at the Fermi level are averaged over about 0.1 eV.", "A label such as Zr1 counts that element's sites, in the structure's order.", "The formation energy is relative to ω-Zr (lower in r²SCAN than its usual form), ω-Ti (lower in r²SCAN than its usual form), ferromagnetic fcc Ni, fcc Pd (ferromagnetic in r²SCAN, unlike the real metal; the moments lower that metal by about 10 meV per Pd atom) and black As (not its usual form).", "Our list of phases has no other structure of this formula, so none was compared."], "values": {"formation_energy_eV_per_atom": -0.821, "energy_above_hull_meV_per_atom": 50, "cohesive_energy_eV_per_atom": 4.92, "band_gap_eV": 0.0, "states_at_fermi_level_per_eV_per_atom": 0.12, "unenhanced_sommerfeld_coefficient_mJ_per_K2_per_mol_of_atoms": 0.28, "density_g_per_cm3": 7.8, "volume_Å3_per_atom": 16.65, "magnetic_order": "none", "dimensions_of_bonding": 3, "is_polar": true, "nearest_neighbours_Å": {"Ni–As": 2.43, "Pd–As": 2.45, "Ti–As": 2.52, "Zr–As": 2.7}, "neighbours": {"Zr1": "5 As (1 at 2.76, 2 at 2.80 and 2 at 2.86 Å), 3 Ni (1 at 2.83 and 2 at 2.89 Å), 3 Pd (2 at 2.90 and 1 at 3.21 Å), 2 Ti at 3.27 and 3.45 Å and 2 Zr at 3.43 Å [1 more As at 3.80 Å]", "Zr2": "5 As (2 at 2.70, 1 at 2.85 and 2 at 2.87 Å), 3 Pd (1 at 2.80 and 2 at 3.01 Å), 3 Ni (2 at 2.89 and 1 at 3.07 Å) and 2 Zr at 3.43 Å [1 more As at 3.69 Å]", "Ti": "5 As (1 at 2.52, 2 at 2.59 and 2 at 2.70 Å), 3 Ni (2 at 2.92 and 1 at 3.13 Å), 3 Pd (1 at 2.95 and 2 at 3.07 Å) and 2 Zr at 3.27 and 3.45 Å", "Ni1": "4 As (1 at 2.43, 2 at 2.44 and 1 at 2.70 Å), 2 Pd at 2.69 Å, 3 Zr (1 at 2.83 and 2 at 2.89 Å) and 1 Ti at 3.13 Å [NiAs₄ tetrahedron, uneven bonds, angles 100 to 116°]", "Ni2": "4 As (2 at 2.46, 1 at 2.50 and 1 at 2.53 Å), 2 Pd at 2.86 Å, 3 Zr (2 at 2.89 and 1 at 3.07 Å) and 2 Ti at 2.92 Å", "Pd1": "4 As (1 at 2.45 and 3 at 2.48 Å), 2 Ni at 2.86 Å, 1 Ti at 2.95 Å and 3 Zr (2 at 3.01 and 1 at 3.21 Å)", "Pd2": "4 As (1 at 2.49, 2 at 2.50 and 1 at 2.60 Å), 2 Ni at 2.69 Å, 3 Zr (1 at 2.80 and 2 at 2.90 Å) and 2 Ti at 3.07 Å [PdAs₄ tetrahedron, angles 99 to 118°]", "As1": "3 Pd (1 at 2.45 and 2 at 2.50 Å), 1 Ti at 2.52 Å, 1 Ni at 2.70 Å and 2 Zr at 2.87 Å", "As2": "3 Ni (1 at 2.43 and 2 at 2.46 Å), 1 Pd at 2.48 Å and 3 Zr (2 at 2.70 and 1 at 2.76 Å)", "As3": "3 Pd (2 at 2.48 and 1 at 2.49 Å), 1 Ni at 2.53 Å, 2 Ti at 2.70 Å and 3 Zr (2 at 2.80 and 1 at 2.85 Å)", "As4": "3 Ni (2 at 2.44 and 1 at 2.50 Å), 2 Ti at 2.59 Å, 1 Pd at 2.60 Å and 2 Zr at 2.86 Å"}, "shortest_distances_of_other_pairs_Å": {"Ti–Ti": 3.82, "Ni–Ni": 3.82, "Pd–Pd": 3.82}, "lowest_mixture_of_other_formulas": [{"formula": "Zr3Pd4As4", "space_group": "Pm", "share_of_atoms": 0.485, "formation_energy_eV_per_atom": -0.934, "structure_is_from": "OQMD"}, {"formula": "Ti3Ni4As4", "space_group": "Pm", "share_of_atoms": 0.333, "formation_energy_eV_per_atom": -0.76, "structure_is_from": "OQMD"}, {"formula": "Zr2Ni3As3", "space_group": "Pnma", "share_of_atoms": 0.147, "formation_energy_eV_per_atom": -0.861, "structure_is_from": "OQMD"}, {"formula": "Zr2NiAs2", "space_group": "P6_3/mmc", "share_of_atoms": 0.028, "formation_energy_eV_per_atom": -1.142, "structure_is_from": "the Materials Project"}, {"formula": "ZrPd3", "space_group": "P6_3/mmc", "share_of_atoms": 0.007, "formation_energy_eV_per_atom": -0.847, "structure_is_from": "the Materials Project"}], "energy_above_that_mixture_meV_per_atom": 50}, "structure": {"cell": {"a": 6.446, "b": 3.815, "c": 7.446, "beta": 90.7}, "sites": [["Zr", "1a", 0, 0, 0], ["Zr", "1b", 0.0748, 0.5, 0.3774], ["Ti", "1a", 0.5127, 0, 0.8708], ["Ni", "1a", 0.9057, 0, 0.6278], ["Ni", "1b", 0.697, 0.5, 0.1229], ["Pd", "1a", 0.4059, 0, 0.2551], ["Pd", "1b", 0.1669, 0.5, 0.7463], ["As", "1a", 0.3189, 0, 0.5749], ["As", "1a", 0.7849, 0, 0.3178], ["As", "1b", 0.3116, 0.5, 0.0574], ["As", "1b", 0.7684, 0.5, 0.7935]], "relaxed_in": "r²SCAN", "before_relaxation": {"source": "a calculated one from the Open Quantum Materials Database", "space_group": "Pm", "cell": {"a": 6.451, "b": 3.837, "c": 7.51, "beta": 90.54}, "sites": [["Zr", "1a", 0, 0, 0], ["Zr", "1b", 0.0752, 0.5, 0.3748], ["Ti", "1a", 0.5134, 0, 0.87], ["Ni", "1a", 0.9049, 0, 0.6267], ["Ni", "1b", 0.6956, 0.5, 0.123], ["Pd", "1a", 0.4051, 0, 0.2522], ["Pd", "1b", 0.1717, 0.5, 0.7428], ["As", "1a", 0.3265, 0, 0.5724], ["As", "1a", 0.7839, 0, 0.3182], ["As", "1b", 0.3116, 0.5, 0.0543], ["As", "1b", 0.7692, 0.5, 0.7923]]}}, "notes_on_the_results": {"notes": ["Through its 5 As, Zr1 shares edges with 4 Zr, 2 Ti, 3 Ni and 3 Pd, and corners with 4 Ti, 5 Ni and 3 Pd. Through its 5 As, Zr2 shares edges with 4 Zr, 3 Ni and 3 Pd, and corners with 4 Ti, 3 Ni and 5 Pd. Through its 5 As, Ti shares edges with 2 Zr, 2 Ti, 3 Ni and 3 Pd, and corners with 8 Zr, 3 Ni and 5 Pd. Through its 4 As, Ni1 shares edges with 3 Zr, 1 Ti and 2 Pd, and corners with 3 Zr, 3 Ti, 6 Ni (Ni–As–Ni 103 to 129°) and 2 Pd. Through its 4 As, Ni2 shares edges with 3 Zr, 2 Ti and 2 Pd, and corners with 5 Zr, 6 Ni (Ni–As–Ni 102 to 129°) and 2 Pd. Through its 4 As, Pd1 shares edges with 3 Zr, 1 Ti and 2 Ni, and corners with 5 Zr, 3 Ti, 2 Ni and 6 Pd (Pd–As–Pd 101 to 130°). Through its 4 As, Pd2 shares edges with 3 Zr, 2 Ti and 2 Ni, and corners with 3 Zr, 2 Ti, 2 Ni and 6 Pd (Pd–As–Pd 99 to 130°).", "No lower state came from starting with parallel or opposed spins.", "It has no gap, as the valence and conduction bands overlap, by at least 0.23 eV."]}, "run_times": {"relaxation_and_ground_state": ["The learned potential PET-OMat, first guess at the structure, which DFT may not use (11 atoms): 7 s on 4 vCPUs (AMD EPYC).", "r²SCAN single point, 4 runs (11 atoms): from 34 s (192 k-points, light settings) to 39 s (54 k-points, spin-polarised) on 4 vCPUs (Intel Xeon), summing to 2.4 min.", "r²SCAN single point, 8 runs: from 8 s (11 atoms, 192 k-points, spin-polarised, light settings) to 53 s (22 atoms, 96 k-points, spin-polarised, light settings) on 16 vCPUs, summing to 3.4 min.", "r²SCAN relaxation (11 atoms, 210 k-points, 6 steps): 12 s on 16 vCPUs (AMD EPYC).", "r²SCAN single point with band energies, 3 runs (11 atoms, 240 k-points): from 8 s (bands at 35 k-points) to 1.8 min (bands at 1,109 k-points) on 16 vCPUs, summing to 2.2 min.", "Together these used 1.7 vCPU-hours."]}}